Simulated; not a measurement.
{"material": "VCoSi on AlGaN₂(10-10)", "family": "contacts to nitride semiconductors", "design": {"semiconductor": "AlGaN2", "face": "(10-10)", "contact": "VCoSi"}, "name": "VCoSi on AlGaN₂(10-10)", "semiconductor": "AlGaN2", "semiconductor_face": "(10-10)", "contact": "VCoSi", "contact_structure": "relaxed from COD 8102916", "contact_space_group": "Pnma", "spin": "none, so any magnetic order is left out", "terminating_element": null, "segregated_element": null, "method": "Periodic cells of alternating semiconductor and contact, each with two interfaces and its own orientation of the contact, which takes the strain. The learned potential PET-MAD chose each cell's endings and arrangement. Our DFT code then relaxed all but the semiconductor's middle in r²SCAN (PAW, 480 eV). A barrier joins r²SCAN's Fermi level to the bulk's HSE06 band edges through the electrostatic potential in that middle, with spin–orbit coupling in the valence edge. It is the named face's, and the interface energy is the mean of that face's and the opposite one's. The interface energy is against the bulk semiconductor and the strained contact, whose strain energy is the learned potential's, at the chemical potentials given, which are in the middle of any range that is left free, and against the pure element for any added atoms. That with no reservoir has each cell at the potentials that favour it least, of those that the two crystals allow with the difference between the two mixed elements held as given. A relaxation has settled once its forces are under 0.12 eV/Å and the next step promises under 0.03 eV, or once they are under 0.35 eV/Å and two steps have gained under 0.03 eV.", "check_against_measurements": {"summary": "This method failed its comparison with measurements on such contacts. Against published electron barriers of 13 contacts on GaN and AlN, it was 1.16 eV off (root mean square), though studies of n-type and p-type layers differ by more than that among themselves. Within one study, the difference between two contacts was 1.00 eV off, which is worse than the 0.42 eV of predicting none. AlGaN₂, BN, most compounds and interface energies are unchecked. That comparison came before the search was made to favour stoichiometric faces, and a rerun of most of its cases was still worse than predicting none. The calculated gaps of GaN and AlN are 3.15 and 5.61 eV, against a measured 3.43 (Liu et al., MRS Proceedings) and 6.02 (Physical Review B 82, 075208, 2010). So these values are this method's, and aren't known to be a real contact's.", "properties": {}}, "notes": ["this face is nonpolar, but the ordered crystal's two sides differ, so the barrier is one side's, and is rough, as the potential's slope in the semiconductor's middle is followed in a straight line to the face", "every interface is clean and at 0 K; the search lets the outer 3 to 4 Å of each crystal mix, which for a reactive metal can take up most or all of the contact, as that may be only 11 Å thick", "the search is short and can miss the lowest arrangement, and the barriers have no image lowering or band bending", "the k-mesh is shifted to leave out the zone's centre, so states at a band's very edge aren't sampled; a negative barrier means that the Fermi level lies in the band, and its size is rough", "VASP supplied the band edges' small steps from the k-mesh to the true extrema, and the spin–orbit shift", "the two mixed elements' chemical potentials differ as the energies of formation of AlN and GaN do, or as nearly as the contact allows", "in choosing the cells, any more or less N than a stoichiometric face has was priced at whichever end of the semiconductor's range of chemical potentials favours it least", "AlGaN₂ is an ordered crystal, which stands for the alloy with equal parts"], "electron_barrier_eV": 1.63, "hole_barrier_eV": 2.55, "hse06_band_gap_eV": 4.18, "interface_energy_J_per_m2": 2.52, "interface_energy_with_no_reservoir_J_per_m2": 2.8, "values_are": "means over the cells", "cells_without_a_result": 0, "barrier_standard_error_eV": 0.33, "barrier_standard_error_is": "from these cells' scatter", "chemical_potentials_against_the_elements_eV": {"Al": -2.6, "Ga": -0.65, "N": -0.65, "V": -0.55, "Co": -0.55, "Si": -0.55}, "cells": [{"contact_face": "(001)", "contact_strains_percent": [4.2, -1.6], "area_angstrom2": 64.1, "formula": "Al32Co31Ga36N68Si30V26", "electron_barrier_eV": 1.96, "hole_barrier_eV": 2.23, "interface_energy_J_per_m2": 2.6, "rough_electron_barrier_at_the_opposite_face_eV": 1.29, "k_mesh": [4, 4, 1], "largest_force_eV_per_angstrom": 0.053, "relaxation_settled": true, "thickest_mixed_layer_angstrom": 0.0, "contact_atoms": 87, "contact_atoms_over_3.6_angstrom_from_the_semiconductors": 57, "structure_from_the_learned_potential": {"lattice_angstrom": [[3.145, 5.098, 0.0], [-9.436, 5.098, 0.0], [1.558, 2.332, 39.716]], "species": ["V", "V", "V", "Si", "Si", "Si", "Co", "Co", "Co", "Si", "Co", "Co", "Co", "Si", "V", "V", "Si", "Ga", "N", "Ga", "Ga", "Ga", "N", "N", "N", "N", "Al", "N", "Al", "N", "Al", "Al", "N", "N", "Ga", "N", "N", "Ga", "Ga", "N", "Ga", "Al", "N", "Al", "N", "Al", "N", "Al", "N", "Ga", "N", "Ga", "N", "Ga", "N", "Ga", "N", "Al", "N", "Al", "N", "Al", "N", "Al", "N", "Ga", "N", "Ga", "N", "Ga", "N", "Ga", "N", "Al", "N", "Al", "N", "Al", "N", "Al", "N", "Ga", "N", "Ga", "N", "Ga", "N", "Ga", "N", "Al", "N", "Al", "N", "Al", "N", "Al", "N", "Ga", "N", "Ga", "N", "Ga", "N", "Ga", "N", "Al", "N", "Al", "N", "Al", "N", "Al", "N", "Ga", "N", "Ga", "N", "Ga", "N", "Ga", "N", "Al", "Al", "Al", "Al", "N", "N", "N", "N", "N", "N", "Ga", "N", "N", "Ga", "Ga", "Ga", "Al", "Al", "Al", "N", "N", "Al", "N", "N", "N", "N", "N", "N", "Ga", "Ga", "Ga", "Ga", "Si", "Si", "Co", "Co", "Co", "Co", "Si", "Co", "Co", "Co", "Si", "Si", "Si", "V", "V", "V", "V", "V", "V", "Si", "Si", "Si", "Co", "Co", "Co", "Co", "Co", "Co", "Si", "Si", "Si", "V", "V", "V", "V", "V", "V", "Si", "Si", "Si", "Co", "Co", "Co", "Co", "Co", "Co", "Si", "Si", "Si", "V", "V", "V", "V", "V", "V", "Si", "Si", "Si", "Co", "Co", "Co", "Co", "Co", "Co", "Si", "Si", "Si", "V", "V", "V"], "cartesian_positions_angstrom": [[-1.553, 4.817, -13.891], [-4.763, 6.471, -13.913], [1.545, 2.894, -13.628], [-2.295, 7.108, -13.589], [0.858, 5.434, -13.406], [-5.375, 8.832, -13.207], [-6.866, 5.493, -13.243], [-4.521, 4.155, -13.126], [-0.884, 2.15, -12.799], [-2.624, 3.492, -12.234], [-3.438, 8.329, -12.176], [-0.656, 6.734, -12.137], [2.259, 4.568, -11.937], [-8.597, 5.998, -11.921], [-3.107, 5.782, -11.527], [-0.351, 4.494, -11.412], [-6.187, 5.255, -11.215], [-4.915, 2.895, -10.523], [-1.524, 5.8, -10.492], [-1.631, 2.092, -10.484], [-4.802, 7.819, -10.447], [-7.496, 7.914, -10.42], [1.265, 5.287, -10.351], [-4.759, 5.77, -10.346], [-7.647, 5.889, -10.342], [-1.565, 3.151, -8.802], [-1.556, 5.096, -8.679], [-4.711, 3.265, -8.671], [-7.868, 5.175, -8.579], [-4.733, 8.374, -8.603], [-4.703, 5.151, -8.557], [1.534, 5.002, -8.537], [1.587, 3.146, -8.561], [-3.103, 5.692, -7.741], [-3.148, 2.532, -7.767], [-0.036, 0.571, -7.721], [-0.032, 5.663, -7.711], [-0.03, 2.517, -7.736], [-3.134, 7.666, -7.733], [-6.275, 5.689, -7.677], [-6.267, 7.64, -7.655], [-3.135, 5.109, -5.898], [-3.142, 3.21, -5.956], [-0.008, 5.103, -5.883], [-0.01, 3.206, -5.933], [-6.29, 5.098, -5.87], [-3.143, 8.303, -5.922], [-0.002, 0.014, -5.879], [-6.288, 8.323, -5.88], [-4.718, 2.55, -4.994], [-1.573, 5.681, -4.994], [-1.573, 2.55, -4.994], [1.573, 5.681, -4.994], [-4.718, 7.647, -4.994], [-4.718, 5.681, -4.994], [1.573, 2.55, -4.994], [-7.864, 5.681, -4.994], [-1.573, 5.109, -3.178], [-1.573, 3.217, -3.178], [1.573, 5.109, -3.178], [1.573, 3.217, -3.178], [-4.718, 5.109, -3.178], [-4.718, 3.217, -3.178], [-7.864, 5.109, -3.178], [-4.718, 8.314, -3.178], [-3.145, 2.55, -2.27], [0.0, 5.681, -2.27], [0.0, 2.55, -2.27], [0.0, 0.584, -2.27], [-3.145, 7.647, -2.27], [-3.145, 5.681, -2.27], [-6.291, 7.647, -2.27], [-6.291, 5.681, -2.27], [0.0, 5.109, -0.454], [0.0, 3.217, -0.454], [0.0, 0.012, -0.454], [-6.291, 8.314, -0.454], [-3.145, 5.109, -0.454], [-3.145, 3.217, -0.454], [-6.291, 5.109, -0.454], [-3.145, 8.314, -0.454], [-1.573, 2.55, 0.454], [1.573, 5.681, 0.454], [1.573, 2.55, 0.454], [-7.864, 5.681, 0.454], [-4.718, 2.55, 0.454], [-1.573, 5.681, 0.454], [-4.718, 7.647, 0.454], [-4.718, 5.681, 0.454], [1.573, 5.109, 2.27], [1.573, 3.217, 2.27], [-7.864, 5.109, 2.27], [-4.718, 8.314, 2.27], [-1.573, 5.109, 2.27], [-1.573, 3.217, 2.27], [-4.718, 5.109, 2.27], [-4.718, 3.217, 2.27], [0.0, 2.55, 3.178], [0.0, 0.584, 3.178], [-6.291, 7.647, 3.178], [-6.291, 5.681, 3.178], [-3.145, 2.55, 3.178], [0.0, 5.681, 3.178], [-3.145, 7.647, 3.178], [-3.145, 5.681, 3.178], [0.0, 0.012, 4.994], [-6.291, 8.314, 4.994], [-6.291, 5.109, 4.994], [-3.145, 8.314, 4.994], [0.0, 5.109, 4.994], [0.0, 3.217, 4.994], [-3.145, 5.109, 4.994], [-3.145, 3.217, 4.994], [1.57, 2.554, 5.904], [-7.867, 5.687, 5.905], [-4.721, 7.656, 5.899], [-4.718, 5.692, 5.887], [-1.57, 2.548, 5.9], [1.57, 5.681, 5.908], [-4.714, 2.551, 5.894], [-1.568, 5.687, 5.894], [-4.711, 5.115, 7.678], [-1.556, 5.104, 7.689], [-7.875, 5.124, 7.711], [1.56, 5.108, 7.717], [-1.565, 3.211, 7.728], [-4.705, 3.222, 7.727], [1.562, 3.213, 7.742], [-4.723, 8.325, 7.74], [-3.136, 5.694, 8.555], [-6.278, 5.708, 8.577], [-3.135, 7.645, 8.594], [-0.021, 0.579, 8.632], [-0.009, 5.673, 8.638], [-3.13, 2.531, 8.624], [-6.302, 7.663, 8.637], [-0.006, 2.548, 8.663], [-3.069, 5.115, 10.33], [-6.26, 5.128, 10.345], [3.083, 5.111, 10.438], [-3.139, 8.367, 10.446], [-3.094, 3.236, 10.453], [-0.043, 5.124, 10.478], [-0.01, 3.223, 10.498], [-6.31, 8.31, 10.525], [-7.863, 5.737, 11.153], [-4.639, 5.647, 11.213], [-1.62, 5.782, 11.258], [1.535, 5.726, 11.348], [-4.664, 2.592, 11.326], [-4.678, 7.608, 11.339], [-1.594, 2.581, 11.473], [1.55, 2.6, 11.512], [-7.71, 5.281, 12.825], [-4.275, 4.952, 12.885], [-6.189, 3.561, 12.948], [-2.334, 6.212, 13.103], [1.064, 5.239, 13.129], [-5.658, 8.304, 13.415], [-0.199, 3.37, 13.493], [-2.324, 3.884, 14.028], [-7.989, 7.129, 14.118], [-5.844, 5.753, 14.21], [-4.009, 7.221, 14.365], [-0.744, 5.73, 14.436], [2.249, 4.132, 14.605], [-4.693, 3.098, 14.754], [-1.419, 1.489, 14.848], [-7.792, 4.531, 15.146], [-3.038, 5.572, 15.815], [0.133, 3.934, 15.923], [-6.223, 7.315, 15.967], [0.763, 1.572, 16.242], [-2.441, 3.261, 16.189], [-5.53, 4.958, 16.285], [2.74, 4.796, 16.664], [-0.408, 6.44, 16.555], [-3.582, 8.119, 16.564], [-7.384, 5.361, 17.519], [-1.109, 1.986, 17.437], [-4.24, 3.632, 17.444], [-5.387, 8.574, 17.906], [0.887, 5.186, 17.896], [-2.243, 6.83, 17.837], [1.546, 2.833, 18.254], [-1.599, 4.503, 18.193], [-4.743, 6.234, 18.242], [-0.039, 0.284, 19.243], [-3.184, 1.968, 19.216], [-6.282, 3.673, 19.18], [-6.985, 6.012, 19.619], [-0.69, 2.614, 19.566], [-3.797, 4.307, 19.557], [-5.838, 7.928, 20.001], [0.458, 4.518, 19.997], [-2.658, 6.21, 19.972], [1.136, 2.224, 20.832], [-1.98, 3.905, 20.824], [-5.118, 5.611, 20.769], [2.282, 4.132, 21.235], [-0.828, 5.808, 21.236], [-3.973, 7.531, 21.171], [-7.828, 4.763, 21.608], [-1.488, 1.378, 21.591], [-4.6, 3.043, 21.56], [-6.234, 7.296, 22.527], [0.109, 3.927, 22.634], [-3.09, 5.595, 22.505], [0.737, 1.583, 22.965], [-2.365, 3.279, 22.972], [-5.59, 4.97, 22.852], [2.673, 4.798, 23.356], [-0.369, 6.442, 23.35], [-3.558, 8.176, 23.276], [-7.36, 5.41, 24.239], [-1.094, 1.947, 24.229], [-4.271, 3.667, 24.064], [-5.401, 8.611, 24.427], [0.903, 5.128, 24.696], [-2.275, 6.858, 24.479], [1.576, 2.775, 25.005], [-1.603, 4.569, 25.007], [-4.824, 6.226, 24.808]]}, "structure_relaxed_in_r2scan": {"lattice_angstrom": [[3.145, 5.098, 0.0], [-9.436, 5.098, 0.0], [1.598, 2.357, 39.752]], "species": ["V", "V", "V", "Si", "Si", "Si", "Co", "Co", "Co", "Si", "Co", "Co", "Co", "Si", "V", "V", "Si", "Ga", "N", "Ga", "Ga", "Ga", "N", "N", "N", "N", "Al", "N", "Al", "N", "Al", "Al", "N", "N", "Ga", "N", "N", "Ga", "Ga", "N", "Ga", "Al", "N", "Al", "N", "Al", "N", "Al", "N", "Ga", "N", "Ga", "N", "Ga", "N", "Ga", "N", "Al", "N", "Al", "N", "Al", "N", "Al", "N", "Ga", "N", "Ga", "N", "Ga", "N", "Ga", "N", "Al", "N", "Al", "N", "Al", "N", "Al", "N", "Ga", "N", "Ga", "N", "Ga", "N", "Ga", "N", "Al", "N", "Al", "N", "Al", "N", "Al", "N", "Ga", "N", "Ga", "N", "Ga", "N", "Ga", "N", "Al", "N", "Al", "N", "Al", "N", "Al", "N", "Ga", "N", "Ga", "N", "Ga", "N", "Ga", "N", "Al", "Al", "Al", "Al", "N", "N", "N", "N", "N", "N", "Ga", "N", "N", "Ga", "Ga", "Ga", "Al", "Al", "Al", "N", "N", "Al", "N", "N", "N", "N", "N", "N", "Ga", "Ga", "Ga", "Ga", "Si", "Si", "Co", "Co", "Co", "Co", "Si", "Co", "Co", "Co", "Si", "Si", "Si", "V", "V", "V", "V", "V", "V", "Si", "Si", "Si", "Co", "Co", "Co", "Co", "Co", "Co", "Si", "Si", "Si", "V", "V", "V", "V", "V", "V", "Si", "Si", "Si", "Co", "Co", "Co", "Co", "Co", "Co", "Si", "Si", "Si", "V", "V", "V", "V", "V", "V", "Si", "Si", "Si", "Co", "Co", "Co", "Co", "Co", "Co", "Si", "Si", "Si", "V", "V", "V"], "cartesian_positions_angstrom": [[-1.577, 4.798, -13.887], [-4.78, 6.468, -13.895], [1.58, 2.883, -13.599], [-2.322, 7.086, -13.58], [0.817, 5.405, -13.393], [-5.391, 8.796, -13.201], [-6.862, 5.474, -13.236], [-4.556, 4.135, -13.113], [-0.895, 2.105, -12.827], [-2.651, 3.449, -12.25], [-3.445, 8.299, -12.141], [-0.728, 6.695, -12.081], [2.266, 4.632, -11.942], [-8.574, 6.016, -11.921], [-3.163, 5.79, -11.501], [-0.379, 4.462, -11.402], [-6.181, 5.249, -11.223], [-4.925, 2.935, -10.523], [-1.567, 5.77, -10.486], [-1.67, 2.084, -10.515], [-4.906, 7.852, -10.466], [-7.478, 7.92, -10.45], [1.272, 5.294, -10.356], [-4.759, 5.758, -10.32], [-7.645, 5.878, -10.329], [-1.56, 3.165, -8.786], [-1.564, 5.102, -8.678], [-4.71, 3.268, -8.649], [-7.865, 5.168, -8.58], [-4.718, 8.372, -8.581], [-4.706, 5.154, -8.54], [1.533, 5.008, -8.554], [1.579, 3.152, -8.552], [-3.108, 5.699, -7.722], [-3.138, 2.538, -7.776], [-0.036, 0.573, -7.714], [-0.031, 5.674, -7.708], [-0.028, 2.52, -7.748], [-3.136, 7.669, -7.735], [-6.278, 5.697, -7.662], [-6.269, 7.65, -7.672], [-3.135, 5.108, -5.902], [-3.141, 3.208, -5.944], [-0.009, 5.104, -5.895], [-0.009, 3.206, -5.922], [-6.291, 5.099, -5.875], [-3.14, 8.304, -5.906], [-0.003, 0.013, -5.89], [-6.288, 8.321, -5.872], [-4.718, 2.55, -4.994], [-1.573, 5.681, -4.994], [-1.573, 2.55, -4.994], [1.573, 5.681, -4.994], [-4.718, 7.647, -4.994], [-4.718, 5.681, -4.994], [1.573, 2.55, -4.994], [-7.864, 5.681, -4.994], [-1.573, 5.109, -3.178], [-1.573, 3.217, -3.178], [1.573, 5.109, -3.178], [1.573, 3.217, -3.178], [-4.718, 5.109, -3.178], [-4.718, 3.217, -3.178], [-7.864, 5.109, -3.178], [-4.718, 8.314, -3.178], [-3.145, 2.55, -2.27], [0.0, 5.681, -2.27], [0.0, 2.55, -2.27], [0.0, 0.584, -2.27], [-3.145, 7.647, -2.27], [-3.145, 5.681, -2.27], [-6.291, 7.647, -2.27], [-6.291, 5.681, -2.27], [0.0, 5.109, -0.454], [0.0, 3.217, -0.454], [0.0, 0.012, -0.454], [-6.291, 8.314, -0.454], [-3.145, 5.109, -0.454], [-3.145, 3.217, -0.454], [-6.291, 5.109, -0.454], [-3.145, 8.314, -0.454], [-1.573, 2.55, 0.454], [1.573, 5.681, 0.454], [1.573, 2.55, 0.454], [-7.864, 5.681, 0.454], [-4.718, 2.55, 0.454], [-1.573, 5.681, 0.454], [-4.718, 7.647, 0.454], [-4.718, 5.681, 0.454], [1.573, 5.109, 2.27], [1.573, 3.217, 2.27], [-7.864, 5.109, 2.27], [-4.718, 8.314, 2.27], [-1.573, 5.109, 2.27], [-1.573, 3.217, 2.27], [-4.718, 5.109, 2.27], [-4.718, 3.217, 2.27], [0.0, 2.55, 3.178], [0.0, 0.584, 3.178], [-6.291, 7.647, 3.178], [-6.291, 5.681, 3.178], [-3.145, 2.55, 3.178], [0.0, 5.681, 3.178], [-3.145, 7.647, 3.178], [-3.145, 5.681, 3.178], [0.0, 0.012, 4.994], [-6.291, 8.314, 4.994], [-6.291, 5.109, 4.994], [-3.145, 8.314, 4.994], [0.0, 5.109, 4.994], [0.0, 3.217, 4.994], [-3.145, 5.109, 4.994], [-3.145, 3.217, 4.994], [1.57, 2.554, 5.916], [-7.868, 5.689, 5.896], [-4.724, 7.653, 5.903], [-4.72, 5.691, 5.874], [-1.571, 2.547, 5.912], [1.571, 5.681, 5.902], [-4.714, 2.547, 5.899], [-1.568, 5.684, 5.885], [-4.718, 5.111, 7.676], [-1.56, 5.102, 7.695], [-7.879, 5.123, 7.716], [1.559, 5.107, 7.726], [-1.57, 3.207, 7.731], [-4.707, 3.216, 7.714], [1.556, 3.211, 7.742], [-4.737, 8.326, 7.72], [-3.144, 5.692, 8.536], [-6.282, 5.712, 8.566], [-3.148, 7.644, 8.582], [-0.02, 0.58, 8.633], [-0.01, 5.674, 8.63], [-3.14, 2.531, 8.644], [-6.304, 7.664, 8.655], [-0.011, 2.547, 8.682], [-3.084, 5.121, 10.33], [-6.259, 5.129, 10.347], [3.083, 5.104, 10.454], [-3.166, 8.373, 10.371], [-3.121, 3.239, 10.459], [-0.056, 5.128, 10.489], [-0.025, 3.22, 10.502], [-6.311, 8.305, 10.517], [-7.858, 5.724, 11.17], [-4.644, 5.656, 11.21], [-1.631, 5.808, 11.214], [1.525, 5.716, 11.353], [-4.726, 2.604, 11.318], [-4.657, 7.638, 11.384], [-1.623, 2.582, 11.497], [1.547, 2.607, 11.522], [-7.695, 5.325, 12.863], [-4.269, 5.006, 12.913], [-6.153, 3.601, 13.029], [-2.332, 6.246, 13.114], [1.138, 5.135, 13.136], [-5.566, 8.346, 13.475], [-0.236, 3.337, 13.515], [-2.279, 3.921, 14.061], [-7.941, 7.203, 14.094], [-5.822, 5.814, 14.243], [-3.96, 7.23, 14.415], [-0.715, 5.741, 14.421], [2.336, 4.156, 14.676], [-4.635, 3.102, 14.744], [-1.498, 1.495, 14.85], [-7.719, 4.551, 15.185], [-2.961, 5.594, 15.85], [0.194, 3.961, 15.915], [-6.178, 7.343, 16.002], [0.783, 1.605, 16.223], [-2.409, 3.293, 16.224], [-5.488, 4.985, 16.303], [2.788, 4.83, 16.71], [-0.372, 6.457, 16.591], [-3.532, 8.138, 16.598], [-7.356, 5.408, 17.528], [-1.075, 2.024, 17.447], [-4.215, 3.656, 17.456], [-5.34, 8.613, 17.94], [0.919, 5.198, 17.912], [-2.211, 6.847, 17.88], [1.593, 2.846, 18.292], [-1.567, 4.528, 18.229], [-4.738, 6.269, 18.28], [-0.026, 0.312, 19.278], [-3.15, 1.988, 19.24], [-6.24, 3.691, 19.204], [-6.962, 6.019, 19.654], [-0.655, 2.639, 19.595], [-3.768, 4.327, 19.582], [-5.819, 7.948, 20.035], [0.491, 4.546, 20.026], [-2.632, 6.235, 20.007], [1.177, 2.252, 20.863], [-1.941, 3.932, 20.86], [-5.081, 5.639, 20.801], [2.317, 4.16, 21.284], [-0.792, 5.839, 21.273], [-3.94, 7.566, 21.207], [-7.804, 4.79, 21.659], [-1.453, 1.407, 21.627], [-4.555, 3.067, 21.602], [-6.183, 7.304, 22.554], [0.147, 3.956, 22.667], [-3.062, 5.62, 22.52], [0.764, 1.614, 22.993], [-2.337, 3.312, 23.02], [-5.564, 4.982, 22.887], [2.719, 4.818, 23.414], [-0.332, 6.458, 23.413], [-3.526, 8.189, 23.325], [-7.357, 5.418, 24.267], [-1.065, 1.984, 24.259], [-4.247, 3.69, 24.107], [-5.378, 8.606, 24.465], [0.952, 5.15, 24.742], [-2.255, 6.873, 24.527], [1.586, 2.772, 25.053], [-1.58, 4.598, 25.081], [-4.833, 6.228, 24.866]]}}, {"contact_face": "(001)", "contact_strains_percent": [6.1, -3.4], "area_angstrom2": 64.1, "formula": "Al32Co30Ga36N68Si31V30", "electron_barrier_eV": 1.31, "hole_barrier_eV": 2.88, "interface_energy_J_per_m2": 2.44, "rough_electron_barrier_at_the_opposite_face_eV": 1.62, "k_mesh": [4, 4, 1], "largest_force_eV_per_angstrom": 0.109, "relaxation_settled": true, "thickest_mixed_layer_angstrom": 0.0, "contact_atoms": 91, "contact_atoms_over_3.6_angstrom_from_the_semiconductors": 65, "structure_from_the_learned_potential": {"lattice_angstrom": [[6.291, 0.0, 0.0], [0.0, 10.195, 0.0], [0.321, 0.086, 40.715]], "species": ["V", "V", "V", "Si", "Si", "Si", "Co", "Co", "Co", "Co", "Co", "Si", "Co", "Si", "V", "V", "V", "Si", "N", "Ga", "Ga", "N", "Ga", "N", "Ga", "N", "Al", "N", "Al", "N", "N", "Al", "N", "Al", "N", "N", "Ga", "Ga", "Ga", "N", "Ga", "N", "Al", "N", "Al", "N", "Al", "N", "Al", "N", "Ga", "N", "Ga", "N", "Ga", "N", "Ga", "N", "Al", "N", "Al", "N", "Al", "N", "Al", "N", "Ga", "N", "Ga", "N", "Ga", "N", "Ga", "N", "Al", "N", "Al", "N", "Al", "N", "Al", "N", "Ga", "N", "Ga", "N", "Ga", "N", "Ga", "N", "Al", "N", "Al", "N", "Al", "N", "Al", "N", "Ga", "N", "Ga", "N", "Ga", "N", "Ga", "N", "Al", "N", "Al", "N", "Al", "N", "Al", "N", "Ga", "N", "Ga", "N", "Ga", "N", "Ga", "N", "Al", "Al", "N", "Al", "Al", "N", "N", "N", "N", "N", "Ga", "Ga", "Ga", "N", "Ga", "N", "Al", "Al", "N", "N", "N", "Al", "Al", "N", "N", "N", "Ga", "Ga", "N", "Ga", "Ga", "N", "Si", "Si", "V", "V", "V", "Co", "Si", "Si", "Co", "Co", "Co", "Co", "Co", "Si", "Si", "Si", "V", "V", "V", "V", "V", "V", "Si", "Si", "Si", "Co", "Co", "Co", "Co", "Co", "Co", "Si", "Si", "Si", "V", "V", "V", "V", "V", "V", "Si", "Si", "Si", "Co", "Co", "Co", "Co", "Co", "Co", "Si", "Si", "Si", "V", "V", "V", "V", "V", "V", "Si", "Si", "Si", "Co", "Co", "Co", "Co", "Co", "Co", "Si", "Si", "Si", "V", "V", "V"], "cartesian_positions_angstrom": [[0.411, 3.582, -14.151], [0.314, 7.025, -14.028], [0.165, 0.182, -13.959], [2.179, 8.77, -13.882], [2.154, 1.872, -13.695], [2.115, 5.283, -13.55], [4.482, 1.779, -13.432], [4.433, 5.521, -13.326], [4.639, 8.288, -13.05], [2.57, 7.177, -12.452], [2.529, 0.147, -12.423], [5.228, 3.632, -12.34], [2.981, 3.466, -12.277], [4.682, 0.084, -11.982], [0.578, 8.895, -11.967], [0.095, 5.948, -11.753], [0.447, 1.453, -11.729], [3.225, 5.427, -11.166], [1.407, 0.089, -10.798], [4.758, 7.702, -10.589], [1.437, 3.411, -10.484], [4.987, 0.766, -10.406], [4.331, 2.561, -10.394], [4.711, 5.756, -10.291], [1.65, 7.46, -10.302], [1.634, 5.46, -10.222], [1.573, 10.155, -8.799], [4.717, 8.341, -8.732], [4.77, 10.223, -8.687], [4.666, 3.219, -8.622], [1.61, 8.262, -8.602], [4.734, 5.111, -8.547], [1.539, 3.247, -8.546], [1.578, 5.112, -8.389], [3.136, 0.563, -7.829], [0.048, 0.555, -7.77], [6.261, 2.51, -7.74], [6.272, 7.66, -7.729], [3.2, 7.659, -7.701], [6.275, 5.707, -7.648], [3.108, 2.517, -7.703], [3.178, 5.704, -7.639], [3.142, 0.018, -5.928], [3.154, 8.325, -5.91], [3.156, 5.098, -5.853], [3.141, 3.202, -5.905], [0.011, 0.012, -5.913], [-0.005, 8.315, -5.923], [-0.008, 5.097, -5.857], [-0.009, 3.2, -5.922], [1.573, 7.647, -4.994], [1.573, 5.681, -4.994], [1.573, 2.55, -4.994], [1.573, 0.584, -4.994], [4.718, 7.647, -4.994], [4.718, 5.681, -4.994], [4.718, 2.55, -4.994], [4.718, 0.584, -4.994], [4.718, 0.012, -3.178], [4.718, 8.314, -3.178], [4.718, 5.109, -3.178], [4.718, 3.217, -3.178], [1.573, 0.012, -3.178], [1.573, 8.314, -3.178], [1.573, 5.109, -3.178], [1.573, 3.217, -3.178], [3.145, 7.647, -2.27], [3.145, 5.681, -2.27], [3.145, 2.55, -2.27], [3.145, 0.584, -2.27], [0.0, 7.647, -2.27], [0.0, 5.681, -2.27], [0.0, 2.55, -2.27], [0.0, 0.584, -2.27], [0.0, 0.012, -0.454], [0.0, 8.314, -0.454], [0.0, 5.109, -0.454], [0.0, 3.217, -0.454], [3.145, 0.012, -0.454], [3.145, 8.314, -0.454], [3.145, 5.109, -0.454], [3.145, 3.217, -0.454], [4.718, 7.647, 0.454], [4.718, 5.681, 0.454], [4.718, 2.55, 0.454], [4.718, 0.584, 0.454], [1.573, 7.647, 0.454], [1.573, 5.681, 0.454], [1.573, 2.55, 0.454], [1.573, 0.584, 0.454], [1.573, 0.012, 2.27], [1.573, 8.314, 2.27], [1.573, 5.109, 2.27], [1.573, 3.217, 2.27], [4.718, 0.012, 2.27], [4.718, 8.314, 2.27], [4.718, 5.109, 2.27], [4.718, 3.217, 2.27], [0.0, 7.647, 3.178], [0.0, 5.681, 3.178], [0.0, 2.55, 3.178], [0.0, 0.584, 3.178], [3.145, 7.647, 3.178], [3.145, 5.681, 3.178], [3.145, 2.55, 3.178], [3.145, 0.584, 3.178], [3.145, 0.012, 4.994], [3.145, 8.314, 4.994], [3.145, 5.109, 4.994], [3.145, 3.217, 4.994], [0.0, 0.012, 4.994], [0.0, 8.314, 4.994], [0.0, 5.109, 4.994], [0.0, 3.217, 4.994], [1.573, 7.643, 5.891], [1.574, 5.679, 5.927], [1.572, 2.56, 5.903], [1.567, 0.595, 5.879], [4.72, 7.643, 5.884], [4.722, 5.679, 5.929], [4.721, 2.559, 5.899], [4.713, 0.595, 5.885], [1.544, 10.206, 7.659], [4.692, 10.21, 7.669], [4.722, 8.312, 7.704], [1.591, 5.106, 7.744], [4.743, 5.11, 7.747], [1.57, 8.306, 7.72], [4.735, 3.223, 7.742], [1.58, 3.218, 7.748], [3.102, 0.6, 8.548], [6.264, 0.603, 8.557], [3.161, 7.631, 8.592], [6.283, 7.621, 8.603], [3.164, 2.564, 8.633], [3.163, 5.676, 8.678], [0.005, 2.569, 8.654], [0.034, 5.666, 8.703], [3.034, 10.177, 10.297], [6.206, 10.168, 10.301], [3.192, 8.309, 10.398], [6.263, 8.294, 10.409], [3.181, 3.24, 10.48], [3.241, 5.138, 10.494], [0.041, 5.144, 10.548], [0.035, 3.249, 10.554], [4.596, 0.611, 11.075], [1.451, 0.507, 11.241], [1.606, 7.869, 11.304], [1.63, 2.459, 11.329], [4.782, 5.738, 11.414], [4.724, 2.629, 11.517], [4.727, 7.71, 11.527], [1.666, 5.743, 11.557], [4.589, 0.262, 12.761], [2.432, 5.37, 13.2], [0.841, 0.425, 13.225], [0.533, 3.609, 13.418], [0.551, 6.974, 13.41], [4.831, 5.395, 13.476], [2.506, 8.561, 13.595], [2.606, 2.211, 13.681], [4.815, 8.597, 13.834], [4.858, 2.122, 13.905], [3.052, 0.262, 14.626], [2.958, 6.795, 14.812], [2.966, 3.984, 14.844], [5.35, 0.259, 15.165], [5.234, 3.867, 15.25], [5.22, 6.914, 15.248], [0.902, 5.388, 15.377], [0.856, 2.083, 15.465], [0.857, 8.678, 15.461], [4.041, 8.737, 16.561], [4.046, 2.019, 16.563], [4.036, 5.384, 16.788], [2.184, 0.281, 16.763], [2.15, 3.705, 16.918], [2.15, 7.058, 16.898], [6.17, 0.281, 17.256], [6.149, 3.715, 17.317], [6.15, 7.047, 17.31], [1.613, 8.806, 18.116], [1.618, 1.95, 18.127], [1.601, 5.386, 18.206], [5.608, 8.783, 18.557], [5.611, 1.979, 18.559], [5.634, 5.383, 18.675], [3.736, 0.288, 18.79], [3.753, 3.694, 18.867], [3.75, 7.07, 18.859], [0.596, 0.284, 19.957], [0.605, 3.657, 19.989], [0.606, 7.106, 19.985], [2.471, 8.791, 20.199], [2.469, 1.976, 20.218], [2.458, 5.379, 20.267], [4.758, 8.788, 20.646], [4.76, 1.974, 20.654], [4.747, 5.381, 20.711], [3.029, 0.279, 21.498], [3.02, 3.667, 21.54], [3.024, 7.098, 21.517], [5.32, 0.28, 21.949], [5.315, 3.67, 21.961], [5.315, 7.098, 21.957], [0.894, 8.781, 22.186], [0.896, 1.984, 22.22], [0.881, 5.379, 22.241], [4.039, 8.777, 23.352], [4.03, 1.972, 23.333], [4.038, 5.391, 23.35], [2.175, 0.278, 23.566], [2.197, 3.691, 23.645], [2.166, 7.079, 23.586], [6.162, 0.242, 24.022], [6.203, 3.7, 24.031], [6.157, 7.101, 24.037], [1.582, 8.785, 24.834], [1.642, 1.956, 24.897], [1.636, 5.408, 24.948], [5.555, 8.762, 25.385], [5.64, 1.978, 25.254], [5.616, 5.4, 25.319], [3.759, 0.307, 25.541], [3.772, 3.703, 25.667], [3.705, 7.054, 25.591]]}, "structure_relaxed_in_r2scan": {"lattice_angstrom": [[6.291, 0.0, 0.0], [0.0, 10.195, 0.0], [0.252, 0.065, 40.731]], "species": ["V", "V", "V", "Si", "Si", "Si", "Co", "Co", "Co", "Co", "Co", "Si", "Co", "Si", "V", "V", "V", "Si", "N", "Ga", "Ga", "N", "Ga", "N", "Ga", "N", "Al", "N", "Al", "N", "N", "Al", "N", "Al", "N", "N", "Ga", "Ga", "Ga", "N", "Ga", "N", "Al", "N", "Al", "N", "Al", "N", "Al", "N", "Ga", "N", "Ga", "N", "Ga", "N", "Ga", "N", "Al", "N", "Al", "N", "Al", "N", "Al", "N", "Ga", "N", "Ga", "N", "Ga", "N", "Ga", "N", "Al", "N", "Al", "N", "Al", "N", "Al", "N", "Ga", "N", "Ga", "N", "Ga", "N", "Ga", "N", "Al", "N", "Al", "N", "Al", "N", "Al", "N", "Ga", "N", "Ga", "N", "Ga", "N", "Ga", "N", "Al", "N", "Al", "N", "Al", "N", "Al", "N", "Ga", "N", "Ga", "N", "Ga", "N", "Ga", "N", "Al", "Al", "N", "Al", "Al", "N", "N", "N", "N", "N", "Ga", "Ga", "Ga", "N", "Ga", "N", "Al", "Al", "N", "N", "N", "Al", "Al", "N", "N", "N", "Ga", "Ga", "N", "Ga", "Ga", "N", "Si", "Si", "V", "V", "V", "Co", "Si", "Si", "Co", "Co", "Co", "Co", "Co", "Si", "Si", "Si", "V", "V", "V", "V", "V", "V", "Si", "Si", "Si", "Co", "Co", "Co", "Co", "Co", "Co", "Si", "Si", "Si", "V", "V", "V", "V", "V", "V", "Si", "Si", "Si", "Co", "Co", "Co", "Co", "Co", "Co", "Si", "Si", "Si", "V", "V", "V", "V", "V", "V", "Si", "Si", "Si", "Co", "Co", "Co", "Co", "Co", "Co", "Si", "Si", "Si", "V", "V", "V"], "cartesian_positions_angstrom": [[0.504, 3.642, -14.168], [0.357, 7.07, -14.012], [0.201, 0.192, -13.95], [2.215, 8.773, -13.884], [2.192, 1.881, -13.684], [2.181, 5.359, -13.552], [4.526, 1.799, -13.408], [4.535, 5.556, -13.304], [4.678, 8.348, -13.09], [2.675, 7.24, -12.392], [2.537, 0.139, -12.433], [5.285, 3.637, -12.366], [3.011, 3.508, -12.297], [4.703, 0.104, -11.975], [0.607, 8.873, -11.974], [0.092, 5.971, -11.77], [0.506, 1.454, -11.734], [3.21, 5.433, -11.179], [1.396, 0.079, -10.78], [4.638, 7.701, -10.636], [1.451, 3.427, -10.502], [4.974, 0.771, -10.387], [4.37, 2.583, -10.423], [4.694, 5.751, -10.288], [1.654, 7.479, -10.297], [1.627, 5.474, -10.225], [1.561, 10.152, -8.794], [4.708, 8.339, -8.739], [4.763, 10.222, -8.683], [4.67, 3.226, -8.616], [1.6, 8.265, -8.579], [4.732, 5.113, -8.551], [1.539, 3.25, -8.548], [1.575, 5.114, -8.396], [3.132, 0.568, -7.812], [0.04, 0.56, -7.753], [6.26, 2.513, -7.748], [6.259, 7.664, -7.743], [3.196, 7.661, -7.705], [6.271, 5.711, -7.643], [3.108, 2.522, -7.716], [3.176, 5.707, -7.634], [3.14, 0.018, -5.937], [3.155, 8.323, -5.899], [3.155, 5.097, -5.861], [3.142, 3.2, -5.899], [0.01, 0.011, -5.92], [-0.008, 8.312, -5.916], [-0.01, 5.097, -5.865], [-0.008, 3.2, -5.914], [1.573, 7.647, -4.994], [1.573, 5.681, -4.994], [1.573, 2.55, -4.994], [1.573, 0.584, -4.994], [4.718, 7.647, -4.994], [4.718, 5.681, -4.994], [4.718, 2.55, -4.994], [4.718, 0.584, -4.994], [4.718, 0.012, -3.178], [4.718, 8.314, -3.178], [4.718, 5.109, -3.178], [4.718, 3.217, -3.178], [1.573, 0.012, -3.178], [1.573, 8.314, -3.178], [1.573, 5.109, -3.178], [1.573, 3.217, -3.178], [3.145, 7.647, -2.27], [3.145, 5.681, -2.27], [3.145, 2.55, -2.27], [3.145, 0.584, -2.27], [0.0, 7.647, -2.27], [0.0, 5.681, -2.27], [0.0, 2.55, -2.27], [0.0, 0.584, -2.27], [0.0, 0.012, -0.454], [0.0, 8.314, -0.454], [0.0, 5.109, -0.454], [0.0, 3.217, -0.454], [3.145, 0.012, -0.454], [3.145, 8.314, -0.454], [3.145, 5.109, -0.454], [3.145, 3.217, -0.454], [4.718, 7.647, 0.454], [4.718, 5.681, 0.454], [4.718, 2.55, 0.454], [4.718, 0.584, 0.454], [1.573, 7.647, 0.454], [1.573, 5.681, 0.454], [1.573, 2.55, 0.454], [1.573, 0.584, 0.454], [1.573, 0.012, 2.27], [1.573, 8.314, 2.27], [1.573, 5.109, 2.27], [1.573, 3.217, 2.27], [4.718, 0.012, 2.27], [4.718, 8.314, 2.27], [4.718, 5.109, 2.27], [4.718, 3.217, 2.27], [0.0, 7.647, 3.178], [0.0, 5.681, 3.178], [0.0, 2.55, 3.178], [0.0, 0.584, 3.178], [3.145, 7.647, 3.178], [3.145, 5.681, 3.178], [3.145, 2.55, 3.178], [3.145, 0.584, 3.178], [3.145, 0.012, 4.994], [3.145, 8.314, 4.994], [3.145, 5.109, 4.994], [3.145, 3.217, 4.994], [0.0, 0.012, 4.994], [0.0, 8.314, 4.994], [0.0, 5.109, 4.994], [0.0, 3.217, 4.994], [1.573, 7.642, 5.896], [1.576, 5.68, 5.922], [1.573, 2.558, 5.909], [1.568, 0.595, 5.875], [4.719, 7.642, 5.889], [4.723, 5.68, 5.925], [4.721, 2.558, 5.905], [4.714, 0.596, 5.88], [1.547, 10.207, 7.663], [4.695, 10.209, 7.672], [4.725, 8.31, 7.7], [1.595, 5.103, 7.748], [4.747, 5.108, 7.752], [1.576, 8.307, 7.713], [4.74, 3.22, 7.736], [1.588, 3.215, 7.742], [3.108, 0.602, 8.541], [6.266, 0.606, 8.551], [3.163, 7.631, 8.602], [6.29, 7.621, 8.607], [3.172, 2.563, 8.645], [3.168, 5.677, 8.674], [0.012, 2.568, 8.659], [0.039, 5.669, 8.694], [3.037, 10.18, 10.302], [6.21, 10.163, 10.305], [3.2, 8.31, 10.395], [6.274, 8.291, 10.397], [3.2, 3.239, 10.477], [3.256, 5.137, 10.509], [0.048, 5.147, 10.558], [0.053, 3.255, 10.521], [4.602, 0.607, 11.073], [1.455, 0.518, 11.217], [1.618, 7.888, 11.324], [1.637, 2.457, 11.33], [4.796, 5.737, 11.426], [4.756, 2.625, 11.516], [4.734, 7.711, 11.528], [1.675, 5.716, 11.562], [4.619, 0.258, 12.772], [2.421, 5.404, 13.214], [0.855, 0.442, 13.217], [0.524, 3.601, 13.43], [0.506, 7.003, 13.398], [4.826, 5.413, 13.592], [2.485, 8.563, 13.601], [2.613, 2.222, 13.68], [4.814, 8.579, 13.803], [4.873, 2.138, 13.865], [3.039, 0.265, 14.611], [2.949, 6.807, 14.821], [2.951, 4.008, 14.817], [5.352, 0.266, 15.17], [5.223, 3.856, 15.259], [5.219, 6.94, 15.267], [0.912, 5.388, 15.387], [0.846, 2.102, 15.447], [0.834, 8.684, 15.46], [4.024, 8.755, 16.529], [4.035, 2.016, 16.533], [4.008, 5.394, 16.76], [2.172, 0.288, 16.765], [2.145, 3.709, 16.919], [2.138, 7.069, 16.916], [6.157, 0.292, 17.253], [6.129, 3.716, 17.306], [6.134, 7.064, 17.305], [1.602, 8.816, 18.12], [1.605, 1.961, 18.121], [1.588, 5.389, 18.203], [5.582, 8.795, 18.55], [5.586, 1.986, 18.554], [5.61, 5.386, 18.662], [3.72, 0.299, 18.802], [3.735, 3.702, 18.884], [3.736, 7.069, 18.879], [0.587, 0.29, 19.956], [0.59, 3.661, 19.985], [0.598, 7.113, 19.968], [2.457, 8.8, 20.214], [2.45, 1.982, 20.227], [2.435, 5.378, 20.279], [4.752, 8.8, 20.649], [4.752, 1.982, 20.657], [4.736, 5.381, 20.709], [3.009, 0.292, 21.523], [3.002, 3.67, 21.561], [3.012, 7.1, 21.523], [5.31, 0.291, 21.96], [5.303, 3.673, 21.972], [5.308, 7.101, 21.946], [0.88, 8.792, 22.2], [0.887, 1.992, 22.242], [0.865, 5.384, 22.264], [4.026, 8.782, 23.347], [4.011, 1.971, 23.348], [4.02, 5.402, 23.348], [2.159, 0.28, 23.601], [2.183, 3.697, 23.678], [2.158, 7.093, 23.594], [6.14, 0.257, 24.051], [6.174, 3.708, 24.053], [6.139, 7.107, 24.031], [1.564, 8.776, 24.854], [1.62, 1.964, 24.93], [1.624, 5.428, 24.952], [5.546, 8.76, 25.377], [5.615, 1.991, 25.289], [5.603, 5.418, 25.332], [3.744, 0.313, 25.58], [3.76, 3.712, 25.725], [3.704, 7.052, 25.606]]}}], "notes_on_the_results": {"notes": ["the search could add or remove atoms at the chemical potentials given, as if from a reservoir, and the interface energy includes what that gained; had the two crystals been their only source, with pure elements left over or the alloy's proportions shifted, the same cells would give 2.80 J/m², or less if those elements reacted in turn"]}, "run_times": ["structure search with the learned potential PET-MAD, 2 runs (223 to 227 atoms): 990 to 1,218 s each on 16 vCPUs (AMD EPYC).", "r²SCAN relaxation in our DFT code, 2 runs (223 to 227 atoms): 430 to 541 s each on 16 vCPUs (Intel Xeon).", "r²SCAN single point in our DFT code (223 atoms): 5,857 s on 16 vCPUs (Intel Xeon).", "r²SCAN single point in our DFT code (227 atoms): 405 s on 16 vCPUs (Intel Xeon)."]}